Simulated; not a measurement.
{"film": "amorphous In–Ga–Zn oxide (In:Ga:Zn = 1:3:2)", "defect": "a proton", "series": "Protons in whole cells of amorphous In–Ga–Zn oxides, from film to film", "method": "Plane-wave PAW DFT in our DFT code, at the one k-point (¼, ¼, ¼) and at the film's own fixed lattice. r²SCAN found the structures, with the middle of a smooth cutoff at 330 eV in the searches and then at 540 eV. HSE06, DD-PBE0 and HISS are single points at those structures, at 510 eV. DD-PBE0 has 1/ε∞ = 0.294 of exact exchange, by the film's calculated ε∞, and HISS is a double range-separated hybrid. An even number of electrons was relaxed without spin, and then tested for a lower magnetic state in r²SCAN, but not in the hybrids. \"HSE06, relaxed\" has each structure converged again in HSE06. The search alone was at the k-point (½, ½, ½). A site is named by the metals about its O in the perfect film. The proton was relaxed from three starts on every O, and from more on the lower ones, with no anneal of the film. The hydride was relaxed in holes throughout the cell, and again about the lowest. A minimum or a hop wasn't kept if its atoms that move over 0.5 Å are 20 or more, and form a chain across the cell, and so join their own images. A glass can relax for good when it's disturbed. So at low or limiting minima the defect was undone and the film relaxed, and any gain of over 0.05 eV was added back there, and at each minimum that is nearer to that film than to the first. That test can miss a gain, so a low site may still owe some of its depth to one. It can also find a gain that a form hadn't taken, which puts that form too high. At −1, H was also searched throughout the cell as a hydroxyl beside two electrons that metals trap, mostly by drawing two metals together as the O between them made way. That search was at (¼, ¼, ¼), and passed over any form whose undoing left the glass itself lower. Each such form has its own correction for images. It had no hops, so how fast it arises is unknown. The table's energies are r²SCAN single points at 540 eV on the search's structures. An O's lowest minimum may also be one that the search for hops came upon, and the low sites were searched hardest. The cell's lowest were relaxed again at 540 eV. A linear fit of ours, of the hybrids' energies to interatomic distances, then picked any further minima of charge +1 that a hybrid might put under the lowest, and up to three of those were converged too. One was passed over if it lay in another relaxed film, or if its own or a neighbour's undoing showed a gain in r²SCAN, or by that fit one of over half its depth in a hybrid. No value is the fit's. A formation energy has the Fermi level at the same method's conduction edge, with the atoms at rest, counts O from ½O₂ and H from ½H₂, and has Kumagai and Oba's correction for a charge's images, as the mean over the cell's converged structures at that charge. The level is the Fermi level at which the lowest forms that were found at the two charges tie, wherever they lie in the cell. It's counted from that edge, so one in the gap is negative. Lengths, charges and harmonic wavenumbers are r²SCAN's. In, Ga and Zn count as bonded to O within 2.65, 2.35 and 2.5 Å, and to H within 2.45, 2.2 and 2.25. A bond to O is broken or made if it passes that by 0.15 Å on both sides.", "film's_making": "The film is modelled by 8 cubic, periodic and stoichiometric cells of 168 atoms, with no surface and no hydrogen of their own. A learned potential cooled each from a melt, at 10 K/ps from 1,900 to 700 K, at no pressure. r²SCAN relaxed the cells to zero pressure, though a cube keeps a shear stress of about 1 GPa, and aged them: it put a vacancy (neutral, and +2) or a proton at each O, or a hydride beside each metal atom, relaxed, undid that and relaxed again, and kept any form that was over 0.04 eV lower with no O–O or metal–metal bond. A wider search can still find lower ones. A sputtered or ALD film isn't made so, and its structure may differ.", "known_errors": "In six cells of different compositions, r²SCAN's search for the proton went on with more starts at every O and about 70% more hops, which lowered the lowest site in one, by 0.06 eV. An anneal by a learned potential, of 32 ps at up to 900 K, then led to a deeper site in two, by 0.12 and 0.18 eV (9 and 15% of the long-range barrier), or in all six, by up to 0.5, if changes that span the cell count. None of those cells was of lowered density. Some of a site's depth in a hybrid may be a gain of the film's that r²SCAN lacks. The remaining tests were of defects at single sites in such films. Forms in five compositions were relaxed again in cells eight times as large, in r²SCAN at the lower cutoff and with no new search. Some bare vacancies then gave their electrons to the band, and fell by 0.4 to 1.5 eV (30% of r²SCAN's gap or more), so the small cell can hold forms that a film wouldn't. They were all three neutral ones whose filled level lay within 0.3 eV of the conduction edge, three of 13 from there to 0.7, and seven of nine at +1 within 0.6, but none of 13 deeper forms. With electrons kept at the defect, 39 levels moved by 0.05 eV (root mean square; 4% of that gap), and 81 formation energies by 0.06, but 20 others, in which more than five atoms move over 0.5 Å, by 0.18 (15%). At the same structures, 16 r²SCAN levels differed in VASP by 0.04 eV, and 40 formation energies by 0.07 (root mean squares; 3 and 5% of the gap). From each method's conduction edge, 29 levels lay on average 0.57 eV higher in r²SCAN than in the RPA with G₀W₀'s edge, and 0.40 higher in HSE06 (19 and 14% of G₀W₀'s gap). DD-PBE0's and HISS's differed from the RPA's by 2 and 5% of it (root mean squares), though their gaps are 17% wider. Those tests were made before the hydroxyl was searched at −1. With about twice the starts its energy stayed within 0.05 eV at 17 of 24 sites, fell at six, by up to 0.3 eV (about 25% of r²SCAN's gap), and rose at one, by 0.4. A site then also starts from the whole cell's other minima, which lowered about one in eight, by a median of 0.3 eV and up to 1.2. Others may be missed by as much. In cells eight times as large, 20 forms with two electrons trapped beside one H were relaxed again too. Five of the nine whose filled level lay over r²SCAN's conduction edge or within 0.3 eV of it gave them to the band, but none of 11 deeper ones. With their electrons kept, their levels moved by 0.05 eV (root mean square; 3% of r²SCAN's gap). With the hydroxyl, 13 r²SCAN levels differed in VASP by 0.02 eV (2% of the gap), and 11 lay on average 0.57 eV over the RPA's, HSE06's 0.36 over, DD-PBE0's 0.04 under and HISS's 0.06 over (19, 12, 1 and 2% of G₀W₀'s gap). The correction for images puts its whole charge at the H, which by a model of two point charges lowers its level by about 0.02 eV.", "lab_check": "We found no measured thermodynamic level or formation energy of this defect in an amorphous film, so those and their trends with composition are unchecked. r²SCAN and HSE06 make H a shallow donor in crystalline ZnO, In₂O₃ and β-Ga₂O₃, as H or muonium is observed to be, while DD-PBE0 and HISS put its (+1/−1) level 0.3 eV under β-Ga₂O₃'s conduction edge. In dense amorphous InGaZnO₄ each method makes the lowest H⁺ stabler than the lowest H⁻ up to the conduction edge, in all eight cells, and in HSE06 no neutral atom was stable at any of 58 sites, as measured carriers and muons imply. A hydroxyl beside two trapped electrons, which was searched after that check, is stabler than the cell's lowest H⁺ at the edge in one of them in DD-PBE0 and HISS, and in none in r²SCAN or HSE06. With no bar set, H⁻'s filled level there (at the 50 or so sites where it stood out from the valence band) was on average 27% shallower in HSE06 than a measured state that grows with H but may be OH's, and 3 to 6% deeper in HISS and DD-PBE0. Five of hydrogen's harmonic wavenumbers in crystalline ZnO and In₂O₃ were 5.3% from measured ones in r²SCAN (root mean square, with the stretches' anharmonicity taken out), which just misses our bar of 5%. HSE06's gap of amorphous InGaZnO₄ is 21% under measured ones, and DD-PBE0's and HISS's are 8 to 9% over.", "cell": {"name": "cell 4", "atoms": "In12 Ga36 Zn24 O96", "side_Å": 12.92, "film's_density_g/cm³": 5.48, "defects_per_cm³": "5e+20"}, "table_in_r²SCAN": {"columns": "the O and its metals; and at its lowest minimum, H's distances to that O and to the next in Å, the furthest move of an atom of the film in Å, and the energy. Energies are in eV, over the table's lowest.", "rows": ["72 InGaZn2 0.991 1.74 0.7 0.50", "73 InZn3 0.979 2.09 1.5 0.72", "74 Ga3Zn 0.999 1.75 0.6 1.41", "75 Ga2Zn 0.996 1.78 0.4 0.92", "76 GaZn3 0.994 1.56 1.0 0.21", "77 GaZn2 0.978 1.94 1.2 0.59", "78 Ga2Zn 0.981 2.22 0.9 1.13", "79 InGa2 0.983 1.76 1.0 1.45", "80 GaZn3 0.985 1.96 0.9 1.04", "81 Ga2Zn 0.984 2.12 0.2 0.87", "82 Ga3 0.970 2.67 0.8 0.79", "83 InGaZn 0.978 2.00 1.4 0.57", "84 InGaZn2 0.972 2.31 1.1 1.31", "85 InGa2 0.983 2.03 0.2 1.13", "86 In2Ga 0.974 2.10 0.3 0.65", "87 Ga3 0.995 1.83 0.3 1.70", "88 Ga2Zn2 0.977 2.02 2.3 0.65", "89 InGaZn 0.998 1.71 0.5 0.00", "90 InGaZn 0.978 2.02 0.8 0.75", "91 Ga2Zn 0.977 2.36 0.6 1.44", "92 Ga2Zn 0.990 1.82 0.7 0.56", "93 In2GaZn 1.039 1.44 0.4 1.50", "94 Ga2Zn 0.984 2.02 0.3 1.16", "95 InGaZn 0.986 1.83 0.2 0.68", "96 Ga2Zn 0.981 2.08 0.5 1.42", "97 InGa2Zn 0.980 2.10 1.5 0.80", "98 Ga2Zn 1.030 1.56 0.8 1.24", "99 GaZn2 0.970 2.72 0.5 0.51", "100 InZn3 0.971 2.23 1.1 0.55", "101 InGa2 1.005 1.67 0.6 0.62", "102 In2Zn 1.031 1.54 0.7 0.69", "103 Ga2Zn 0.979 2.43 0.3 1.54", "104 Ga2Zn 1.021 1.70 0.4 1.02", "105 InGaZn 0.973 2.43 0.3 0.82", "106 In2Ga 0.978 2.32 1.0 0.64", "107 Ga2Zn 0.994 1.83 0.5 1.17", "108 Ga3 0.988 1.80 1.1 0.99", "109 GaZn2 0.998 1.69 1.2 0.37", "110 InGa2 1.001 1.74 0.2 0.63", "111 Ga2Zn 0.972 2.70 0.4 1.28", "112 InGa2Zn 0.986 1.86 1.2 1.48", "113 Ga2Zn 0.993 1.67 0.4 0.39", "114 In2Ga 0.979 2.11 0.9 0.46", "115 Ga2Zn 0.988 2.01 0.9 0.75", "116 Ga2Zn2 0.971 2.48 0.7 1.52", "117 In2Ga 0.974 2.38 0.4 0.76", "119 InGaZn 0.971 2.57 0.3 0.75", "120 In2Ga 1.003 1.69 0.5 0.16", "121 InGa2Zn 0.979 1.97 0.4 0.69", "122 InGa2Zn 1.014 1.64 0.7 0.75", "123 InGa2 0.993 1.98 0.3 1.14", "124 Ga2Zn 0.971 2.40 0.5 0.82", "126 InGaZn2 0.983 1.81 1.3 0.68", "127 Ga2Zn 0.986 2.04 0.4 1.13", "128 InGa2 1.020 1.57 0.9 1.23", "129 GaZn2 1.017 1.63 0.5 0.20", "130 InGaZn 1.004 1.69 0.4 0.84", "131 InGaZn2 0.983 1.93 0.8 0.77", "132 InGa2 0.989 1.78 0.3 0.89", "133 Ga3 1.029 1.66 0.4 1.69", "134 InGaZn 1.030 1.53 0.4 0.78", "135 InGa2 0.976 2.39 0.3 1.51", "136 In3Zn 0.991 1.75 0.6 0.71", "137 GaZn2 1.035 1.51 0.4 0.78", "138 InGa2Zn 0.983 1.73 0.8 1.07", "139 GaZn2 0.986 1.94 0.7 0.95", "140 Ga2Zn 0.978 2.25 0.3 1.97", "141 InGa2Zn 0.975 1.88 1.0 1.06", "142 InGa2 1.027 1.66 0.5 1.44", "143 Ga2Zn 0.974 2.43 0.3 1.17", "144 InGa2 0.979 1.81 1.4 0.45", "145 In2Ga 0.986 1.99 0.3 0.81", "146 InGa2 0.987 1.76 0.7 0.31", "147 InGaZn2 0.995 1.81 1.1 1.45", "148 InGa2 0.973 2.60 0.2 1.16", "149 InGa2 0.977 2.43 0.3 1.92", "150 Ga2Zn 0.968 2.53 1.0 0.80", "151 InGaZn 0.975 2.70 0.2 0.83", "152 GaZn2 0.975 2.54 0.9 0.59", "153 Ga2Zn 0.974 2.49 0.4 1.54", "154 InZn3 0.981 1.79 1.1 0.76", "155 InGa2 1.027 1.58 0.7 1.00", "156 Ga2Zn 1.006 1.71 1.1 1.00", "157 Ga3 0.975 2.69 0.2 1.64", "158 InGaZn 1.009 1.67 0.3 0.62", "159 Ga2Zn 1.015 1.72 0.4 1.30", "160 In2Ga 1.022 1.61 0.3 0.14", "161 In2Zn2 0.984 1.83 0.5 0.44", "162 In2GaZn 0.993 1.81 0.7 1.16", "163 GaZn3 1.006 1.65 1.5 0.82", "164 Ga2Zn2 0.997 1.82 0.6 1.66", "165 Ga3 0.976 1.91 0.4 1.59", "166 GaZn3 0.981 2.02 0.6 1.58", "167 InGaZn 0.977 2.26 0.4 0.84"], "mean_eV": 0.95, "standard_deviation_eV": 0.42, "mean_by_metals_eV": {"In2Ga": "0.52 at 7 sites", "GaZn2": "0.57 at 7 sites", "InZn3": "0.68 at 3 sites", "InGaZn": "0.68 at 11 sites", "GaZn3": "0.91 at 4 sites", "InGaZn2": "0.94 at 5 sites", "InGa2Zn": "0.98 at 6 sites", "InGa2": "1.06 at 14 sites", "Ga2Zn": "1.12 at 22 sites", "Ga2Zn2": "1.28 at 3 sites", "Ga3": "1.40 at 6 sites"}}, "O_on_which_no_minimum_was_kept": {"GaZn3": 1, "InGa2": 1}, "cell's_gap_eV": {"r²SCAN": 1.77, "HSE06": 2.94, "DD-PBE0": 4.08, "HISS": 3.84, "HSE06, relaxed": 2.99}, "lowest_at_charge_+1": [{"site": "O 89 (InGaZn)", "its_metals_in_the_perfect_film_(and_how_many_O_each_has)": "Ga at 1.86 Å (4 O), Zn at 1.98 Å (4 O), In at 2.12 Å (5 O)", "hydrogen_is": "a hydroxyl", "hydrogen": [{"nearest_O_Å": 0.998, "next_O_Å": 1.71, "between_those_O_Å": 2.67, "nearest_O's_metals": "Ga at 1.93 Å (4 O), In at 2.29 Å (5 O)", "Bader_charge_e": 0.63}], "H's_wavenumbers_cm⁻¹": [3116, 1236, 842], "film's_change": {"furthest_move": "Zn by 0.49 Å", "bonds_made": "2 Zn–O"}, "atoms_within_3.5_Å_xyz": "H 0.00 0.00 0.00; O 0.91 -0.34 0.22; O -1.20 1.03 -0.64; Ga 1.79 1.24 0.88; In 1.26 -1.66 -1.61; O -0.34 0.12 2.76; O -0.04 -0.66 -2.84; Ga -2.65 1.15 0.47; Zn 0.81 -1.41 2.58; O 0.95 2.88 0.76; In -0.40 3.02 -1.00; In -1.52 0.82 -2.83; O -3.03 -0.38 1.39; O 1.25 2.29 -2.24", "formation_energy_eV": {"r²SCAN": -0.95, "HSE06": -0.73, "DD-PBE0": -0.27, "HISS": -0.42, "HSE06, relaxed": -0.7}}, {"site": "O 160 (In2Ga)", "its_metals_in_the_perfect_film_(and_how_many_O_each_has)": "Ga at 1.81 Å (4 O), In at 2.13 Å (6 O), In at 2.17 Å (5 O)", "hydrogen_is": "a hydroxyl", "hydrogen": [{"nearest_O_Å": 1.021, "next_O_Å": 1.61, "between_those_O_Å": 2.62, "nearest_O's_metals": "Ga at 1.88 Å (4 O), In at 2.27 Å (6 O), In at 2.42 Å (5 O)", "Bader_charge_e": 0.64}], "H's_wavenumbers_cm⁻¹": [2650, 1191, 1122], "film's_change": {"furthest_move": "O by 0.34 Å"}, "atoms_within_3.5_Å_xyz": "H 0.00 0.00 0.00; O -0.74 0.61 -0.35; O 1.37 -0.72 0.45; Ga -2.22 0.77 0.80; Ga 2.25 0.85 1.05; In 0.10 2.68 -0.77; O 0.40 -0.98 -2.58; In 1.70 -1.97 -1.32; O 0.10 -0.24 2.96; In -1.12 0.45 -2.73; O 1.41 2.50 0.98; Zn 1.23 -1.65 2.27; O -2.58 -0.78 1.67; O 1.73 1.94 -1.99", "formation_energy_eV": {"r²SCAN": -0.8, "HSE06": -0.58, "DD-PBE0": -0.12, "HISS": -0.25, "HSE06, relaxed": -0.55}}], "lowest_H⁻_at_charge_−1,_from_162_starts": [{"hydrogen_is": "H on metal", "hydrogen": [{"nearest_O_Å": 2.164, "its_metals": "Ga at 1.53 Å (3 O), In at 2.12 Å (5 O)", "Bader_charge_e": -0.4}], "H's_wavenumbers_cm⁻¹": [2102, 864, 599], "film's_change": {"furthest_move": "O by 0.54 Å", "move_over_0.5_Å": "1 O", "bonds_broken": "1 Ga–O"}, "atoms_within_3.5_Å_xyz": "H 0.00 0.00 0.00; Ga 1.46 -0.36 0.28; In -1.49 -1.28 -0.80; O -2.10 0.36 0.37; O 2.07 1.38 0.71; O 0.27 -1.98 -1.70; O 0.87 0.84 -2.45; O 1.75 -1.84 1.31; O -0.30 -0.46 2.81; Ga -1.90 0.13 2.16; O 2.74 -0.35 -1.15; Zn 2.25 1.57 -1.32; O -1.62 -2.40 0.99; Zn -0.04 -2.23 2.22; Ga -0.81 1.30 -2.82; O -1.95 -0.12 -2.59; Zn -2.89 1.91 -0.39", "formation_energy_eV": {"r²SCAN": 0.69, "HSE06": 0.49, "DD-PBE0": -0.02, "HISS": 0.01, "HSE06, relaxed": 0.46}}, {"hydrogen_is": "H on metal", "hydrogen": [{"nearest_O_Å": 2.603, "its_metals": "Zn at 1.61 Å (3 O), In at 2.12 Å (5 O)", "Bader_charge_e": -0.43}], "H's_wavenumbers_cm⁻¹": [1547, 850, 686], "film's_change": {"furthest_move": "O by 0.75 Å", "move_over_0.5_Å": "1 O"}, "atoms_within_3.5_Å_xyz": "H 0.00 0.00 0.00; Zn -1.47 0.35 0.57; In 0.61 -1.57 1.29; O 1.57 0.25 2.06; O -1.27 -2.19 0.70; O -1.75 2.24 0.58; O -0.96 -0.93 -2.62; O 2.78 0.67 -0.91; Ga 2.85 0.85 0.92; O 2.40 -1.96 0.24; O -3.08 -0.51 -0.22; Ga -0.80 2.91 -0.85; O 1.06 2.88 -0.92; O -2.08 -0.14 2.46; In -2.24 -2.21 -1.21; O -1.54 1.97 -2.27; Zn 2.94 -1.12 -1.51", "formation_energy_eV": {"r²SCAN": 0.89, "HSE06": 0.74, "DD-PBE0": 0.25, "HISS": 0.36, "HSE06, relaxed": 0.7}}], "level_(+1/−1)_with_H⁻_alone_at_−1,_from_the_conduction_edge_eV": {"r²SCAN": 0.82, "HSE06": 0.61, "DD-PBE0": 0.13, "HISS": 0.22, "HSE06, relaxed": 0.58}, "methods_agree_on_its_sign": true, "lowest_hydroxyls_beside_two_trapped_electrons_at_charge_−1,_from_398_starts": [{"hydrogen_is": "a hydroxyl", "hydrogen": [{"nearest_O_Å": 0.979, "next_O_Å": 1.78, "between_those_O_Å": 2.7, "nearest_O's_metals": "Zn at 1.93 Å (4 O), In at 2.13 Å (6 O)", "Bader_charge_e": 0.61}], "trapped_electrons": {"of_the_highest_filled_level": "In with 4 O has 31% (and gains 0.86 e), Ga with 4 O has 9% (and gains 0.22 e)", "closest_of_those_metals": "In–Ga at 2.84 Å, against 3.40 in the perfect film"}, "H's_wavenumbers_cm⁻¹": [3440, 1120, 746], "film's_change": {"furthest_move": "O by 1.80 Å", "move_over_0.5_Å": "4 O, 1 Zn, 1 Ga and 1 In", "bonds_broken": "3 In–O, 1 Ga–O and 1 Zn–O", "bonds_made": "1 In–O, 1 Ga–O and 1 Zn–O"}, "atoms_within_3.5_Å_xyz": "H 0.00 0.00 0.00; O 0.55 0.24 0.77; O -1.53 -0.28 -0.87; Zn 1.37 -1.46 1.13; In -0.76 1.42 1.97; Ga -1.74 1.51 -1.29; O -1.20 2.49 0.10; O 1.90 0.15 -2.03; O 0.47 -2.78 0.08; Zn -2.91 -0.64 0.53; In 2.40 1.97 -0.73; Ga -1.79 -1.55 -2.24; O -2.08 -2.16 1.49; O 3.00 -1.67 0.02; O -2.83 0.75 1.83; O -0.79 1.91 -2.81; Ga -1.24 -3.26 0.29", "formation_energy_eV": {"r²SCAN": 0.0, "HSE06": -0.29, "DD-PBE0": -0.73, "HISS": -0.49, "HSE06, relaxed": -0.32}}], "that_level_with_the_lower_of_H⁻_and_a_hydroxyl_beside_two_trapped_electrons_eV": {"r²SCAN": 0.48, "HSE06": 0.22, "DD-PBE0": -0.23, "HISS": -0.03, "HSE06, relaxed": 0.19}, "methods_agree_on_that_one's_sign": false, "notes": ["The defect was undone at 42 minima of charge +1, and the film gained under 0.05 eV at each."], "run_times": ["rough r²SCAN relaxations of a search, in our DFT code, 18 runs (169 atoms): 315 to 665 s each on 8 vCPUs (AMD EPYC, Intel Xeon).", "rough r²SCAN relaxations of a search, in our DFT code, 51 runs (168 to 169 atoms): 7 to 50 s each on one H200.", "rough r²SCAN relaxations of a search, in our DFT code, 7 runs (169 atoms): 27 to 45 s each on one H100.", "r²SCAN single points at the search's sites, with the search for lower states, in our DFT code, 4 runs (169 atoms): 77 to 84 s each on one H200.", "r²SCAN relaxation and single point, in our DFT code, 8 runs (168 to 169 atoms): 13 to 21 s each on one H200.", "single points in HSE06, DD-PBE0, HISS, with the search for lower states, in our DFT code, 21 runs (168 to 169 atoms): 38 to 61 s each on one H200.", "HSE06 relaxation and single point, in our DFT code, 9 runs (168 to 169 atoms): 20 to 29 s each on one H200.", "single points in r²SCAN, HSE06, DD-PBE0, HISS, with the search for lower states, in our DFT code (168 atoms): 129 s on one H200.", "single points in HSE06, with the search for lower states, in our DFT code (168 atoms): 38 s on one H200.", "the whole cell's rough r²SCAN force constants, by finite differences, in our DFT code, 18 runs (169 atoms): 111 to 168 s each on one H200.", "r²SCAN relaxation and single point, in our DFT code (169 atoms): 14 s on one H100.", "r²SCAN saddle search and single point, in our DFT code, 12 runs (169 atoms): 13 to 22 s each on one H200.", "HSE06 saddle search and single point, in our DFT code, 12 runs (169 atoms): 24 to 36 s each on one H200.", "the molecule H₂ in each method, in our DFT code (2 atoms): 68 s on one H200.", "r²SCAN saddle search and single point, in our DFT code, 2 runs (169 atoms): 309 to 455 s each on 8 vCPUs (Intel Xeon).", "single points in HSE06, DD-PBE0, HISS, with the search for lower states, in our DFT code, 3 runs (169 atoms): 41 to 54 s each on one H100.", "HSE06 saddle search and single point, in our DFT code, 2 runs (169 atoms): 35 to 39 s each on one H100.", "the whole cell's rough r²SCAN force constants, by finite differences, in our DFT code, 2 runs (169 atoms): 135 to 167 s each on one H100.", "r²SCAN force constants by finite differences, in our DFT code, 8 runs (169 atoms): 14 to 20 s each on one H200.", "rough r²SCAN relaxations of a search, in our DFT code, 105 runs (168 to 169 atoms): 145 to 3,342 s each on 4 vCPUs (AMD EPYC, Intel Xeon).", "r²SCAN relaxation and single point, in our DFT code, 2 runs (168 to 169 atoms): 178 to 383 s each on 8 vCPUs (Intel Xeon).", "HSE06 relaxation and single point, in our DFT code (169 atoms): 24 s on one H100.", "r²SCAN force constants by finite differences, in our DFT code (169 atoms): 448 s on 8 vCPUs (AMD EPYC)."]}